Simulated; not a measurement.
{"formula": "La2O2(SO4)", "space_group": "C2/c", "property": "Seebeck coefficient against doping and temperature", "of": {"carriers": "holes"}, "method": {"name": "Boltzmann equation at a constant relaxation time, on HSE06's bands with spin–orbit coupling, as our own script fitted them to its levels and r²SCAN's", "program": "The DFT code and BoltzTraP2 26.3.1"}, "notes": ["BoltzTraP2 interpolated the bands from 235 k-points that symmetry leaves distinct, and misses further points near the edges by about 3 meV.", "Each mass is that of one parabolic band with as many holes and the same conductivity or Seebeck coefficient.", "While one sign of carrier conducts, the coefficient depends on how the relaxation time changes with energy, and not on its length. The second set of values has scattering in proportion to the density of states, which in doped crystals missed measurements by more, nearly always falling short, and sometimes had the wrong sign.", "Doping only moves the Fermi level in the static crystal's bands, which is crude at 10²¹ per cm³. Phonon drag and polarons are left out, and whether the crystal can be so doped or so heated isn't calculated.", "The remaining notes are on the crystal's structure and ground state.", "The gap in r²SCAN is typically 20 to 30% too narrow, by our tests."], "caution": "Some of these results are doubtful; see the notes after them.", "structure": {"cell": {"a": 14.409, "b": 4.288, "c": 8.389, "beta": 107.05}, "sites": [["La", "8f", 0.1673, 0.0057, 0.0836], ["S", "4e", 0, 0.442, 0.25], ["O", "8f", 0.001, 0.2387, 0.3941], ["O", "8f", 0.0888, 0.3657, 0.7931], ["O", "8f", 0.2473, 0.4869, 0.6236]], "relaxed_in": "r²SCAN", "starting_structure": "a calculated one from the Materials Project"}, "values": {"net_doping_per_cm3": [1e+18, 1e+19, 1e+20, 1e+21], "seebeck_coefficient_microvolt_per_K": {"300 K": [772, 573, 375, 179], "600 K": [818, 620, 421, 221], "900 K": [842, 644, 445, 245]}, "seebeck_coefficient_with_scattering_by_density_of_states_microvolt_per_K": {"300 K": [739, 541, 344, 156], "600 K": [803, 605, 406, 209], "900 K": [840, 642, 443, 246]}, "seebeck_coefficient_by_axis_microvolt_per_K": {"best conducting": {"300 K": [772, 574, 376, 179], "600 K": [817, 619, 420, 220], "900 K": [838, 640, 441, 240]}, "second": {"300 K": [770, 572, 374, 176], "600 K": [816, 617, 419, 219], "900 K": [844, 645, 447, 247]}, "third": {"300 K": [779, 581, 384, 203], "600 K": [860, 662, 463, 266], "900 K": [894, 696, 497, 299]}}, "conductivity_over_relaxation_time_1e18_per_ohm_m_s": {"300 K": [0.0095, 0.095, 0.95, 9.2], "600 K": [0.0075, 0.074, 0.74, 7.1], "900 K": [0.0059, 0.059, 0.59, 5.6]}, "conductivity_over_relaxation_time_by_axis_1e18_per_ohm_m_s": {"best conducting": {"300 K": [0.017, 0.17, 1.7, 16], "600 K": [0.013, 0.13, 1.3, 13], "900 K": [0.01, 0.1, 1.0, 9.8]}, "second": {"300 K": [0.011, 0.11, 1.1, 11], "600 K": [0.0086, 0.086, 0.85, 8.1], "900 K": [0.0067, 0.067, 0.67, 6.4]}, "third": {"300 K": [0.00062, 0.0062, 0.061, 0.58], "600 K": [0.0006, 0.006, 0.06, 0.6], "900 K": [0.00059, 0.0059, 0.059, 0.59]}}, "fermi_level_below_the_valence_band_top_eV": {"300 K": [-0.17, -0.11, -0.05, 0.02], "600 K": [-0.4, -0.28, -0.16, -0.03], "900 K": [-0.64, -0.46, -0.28, -0.09]}, "conductivity_mass_in_electron_masses": {"300 K": [3.0, 3.0, 3.0, 3.1], "600 K": [3.8, 3.8, 3.8, 4.0], "900 K": [4.8, 4.8, 4.8, 5.0]}, "seebeck_mass_in_electron_masses": {"300 K": [8.6, 8.6, 8.6, 8.0], "600 K": [6.2, 6.2, 6.1, 5.7], "900 K": [5.0, 5.0, 4.9, 4.7]}, "highest_power_factor_over_relaxation_time_1e10_W_per_m_K2_s": {"300 K": 29, "600 K": 35, "900 K": 34}, "doping_at_that_power_factor_per_cm3": {"300 K": 1e+21, "600 K": 1e+21, "900 K": 1e+21}, "seebeck_coefficient_at_that_power_factor_microvolt_per_K": {"300 K": 179, "600 K": 221, "900 K": 245}, "gap_of_these_bands_eV": 6.79}, "ground_state": {"method": "r²SCAN", "program": "dft", "energy_above_hull_meV_per_atom": 0, "magnetic_order": "none"}, "notes_on_the_results": {"notes": ["The bands are r²SCAN's, corrected by a fit to HSE06's own levels at 61 k-points. Near the edges the fit misses a point that is left out of it by about 27 meV, on average.", "The bands have a gap of 6.79 eV, against a gap of 5.30 eV in r²SCAN with spin–orbit coupling. HSE06 places f bands only roughly, so these results would be unreliable if the narrow f bands of La lay near a band edge, which this calculation doesn't tell.", "Within 0.3 eV of their top, the valence bands have maxima at a point near k = (0.55, 0.3, −0.37) (4 valleys), at a point near k = (0.94, 0.29, −0.5) (2 valleys, 0.03 eV lower) and at a point near k = (0.54, 0.29, 0.02) (2 valleys, 0.23 eV lower). Here k is in the reciprocal axes of the conventional cell. Near the conduction band's bottom the fit misses one of HSE06's own levels by 94 meV. Valleys with a barrier of under 15 meV between them count as one.", "The values without an axis are for grains of all orientations side by side. In so low a symmetry the axes are the conductivity's principal ones, which are found anew at each doping and temperature. It can conduct under 5% as well along the third as it does at best, so the coefficient there is of little use.", "The highest power factor is sought among the dopings of 10¹⁷ to 10²¹ per cm³ that give the coefficient the carriers' own sign, and leave the Fermi level within 0.5 eV of the gap. At 300, 600 and 900 K it is still rising at one of those limits."], "on_the_method": {"known_error": "In our only tests with gaps over 1 eV in r²SCAN, on three oxides and TiCoSb, whose gaps reach 2.2 eV, it fell short of all 14 measured coefficients, typically by a third."}}, "run_times": {"this_property": ["r²SCAN+SOC single point with band energies, 5 runs (18 atoms, 36 k-points): from 12 s (bands at 7 k-points) to 39 s (bands at 89 k-points) on 16 vCPUs (AMD EPYC), summing to 2.4 min.", "Gaussian-process model of a hybrid's correction to the bands, 5 runs: 2 to 4 s each on 4 vCPUs (AMD EPYC), summing to 14 s.", "HSE06+SOC single point with band energies, 4 runs (18 atoms, 16 k-points, light settings): from 2.3 min (bands at 12 k-points) to 3.0 min (bands at 18 k-points) on 16 vCPUs (AMD EPYC), summing to 10 min.", "BoltzTraP2, band interpolation and Boltzmann transport (18 atoms, 22 bands, 235 irreducible k-points): 6 s on 4 vCPUs (AMD EPYC).", "BoltzTraP2, band interpolation and search for valleys (18 atoms, 22 bands, 235 irreducible k-points): 2 s on 4 vCPUs (AMD EPYC).", "Together these used 3.3 vCPU-hours."]}}